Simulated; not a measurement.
{"material": "amorphous Hf₀.₇Ti₀.₃O₂ on Ge", "family": "amorphous insulators on silicon, germanium and other cubic channels", "design": {"channel": "Ge", "host": "Hf", "guest": "Ti", "share": 0.3, "nitrogen": 0}, "what": "one periodic stack of amorphous Hf₀.₇Ti₀.₃O₂ and Ge(001), with two interfaces", "formula": "Hf28Ti12Ge88O96", "method": "A stack is periodic, with two abrupt interfaces on Ge(001), and has no native oxide, interlayer, hydrogen or fixed charge. The insulator has just enough extra anions to take the electrons of the faces' cut bonds. The insulator was melted and quenched between the faces by the learned potential PET-MAD, with every mass set to 25 u, under restraints that keep the channel whole, its back bonds free of anions, the anions apart and the film unpolarised. Then r²SCAN relaxed it for up to about eight steps at one k-point, with the channel's inner planes held, and lined up the two sides by the potentials at their atoms. The insulator's edges are medians over 6 cells of the glass alone, which PET-MAD quenched and r²SCAN relaxed. They are from PBE0 with 1/ε∞ of exact exchange, in one snapshot of PET-MAD's zero-point and 300 K vibrations. The channel's edges are HSE06's at r²SCAN's lattice, with the valence edge raised as spin–orbit coupling raises r²SCAN's. The code is our DFT code, but for the channel's lattice and spin–orbit shift and the glass's ε∞, which are VASP's.", "check_against_measurements": {"summary": "This method failed its check, against internal photoemission from one group on 12 channels and photoemission from seven groups on silicon. Between channels, a change in the insulator's conduction edge over the channel's valence edge was 0.68 eV off (root mean square), where 0.5 was allowed and predicting no change gives 0.70. A change of insulator was 0.69 eV off for electrons, against 0.64, and 0.87 for holes, against 0.92. Without silica, both were about twice as far off as predicting no change. Against internal photoemission, the conduction edges of insulators other than silica lay 0.5 eV too low on silicon, on average, and 0.5 eV too high on germanium. Barriers for holes were 0.7 eV too high on average, and Al₂O₃'s and HfO₂'s on silicon 0.9 to 2.3 eV too high. Nine of the alloy channels weren't compared, SiGe among them. The channel's gap, which the barrier for electrons subtracts, is unchecked, as are the density, the permittivity and the bonds.", "properties": {}}, "caveats": ["The potential feels no long-range field, and it sets where the ions near the interface end up, and so the interface's dipole. Melting eight pairs again in r²SCAN moved their mean barriers by up to 0.7 eV, and the standard errors leave that out.", "A stack has a gap if r²SCAN gives it over 0.3 eV at its one k-point. The others are averaged in, and the mean is unsound if they are the majority.", "By our own rule, a cell is partly crystallised if its cations' strongest Bragg peak is over half a perfect crystal's. Glassy ones have 0.15 to 0.4 of it, and some lie between.", "The hybrid's gaps of these glasses can miss those of real films by about 2 eV either way. Silica's is 9.9 eV against a measured 8.9 (Afanas'ev and Stesmans, 2000)."], "against_photoemission": "This very pair wasn't compared. In the check's HfO₂ on Ge, the insulator's conduction edge over the channel's valence edge is 0.52 eV above one group's measured value, and the barrier for holes is within 0.1 eV of what follows from that group's gap of the insulator. This design may miss by another amount.", "this_stack": {"electron_barrier_ev": 1.904, "hole_barrier_ev": 2.768, "r2scan_gap_at_one_k_point_ev": 0.344}, "mean_of_all_stacks": {"electron_barrier_ev": 1.881, "hole_barrier_ev": 2.792, "percent_with_a_gap": 90.0}, "partly_crystallised": false, "strongest_bragg_peak_of_the_cations": 0.191, "mean_atom_of_the_channel_faces": {"bonds_to_insulator_anions": 2.062, "bonds_to_insulator_cations": 0.062, "bonds_along_the_face": 0.125, "share_with_under_four_bonds": 0.0}, "largest_force_left_ev_angstrom": 0.142, "quench_ps": 13.8, "structure_from_learned_potential": {"lattice_angstrom": [[11.361, 0.0, 0.0], [0.0, 11.361, 0.0], [0.0, 0.0, 31.128]], "sites_fractional": [["Ge", 0.0412, 0.0254, 0.4458], ["Ge", 0.1737, 0.1996, 0.4574], ["Ge", 0.0236, 0.5287, 0.4543], ["Ge", 0.247, 0.7278, 0.451], ["Ge", 0.4929, 0.0253, 0.4655], ["Ge", 0.746, 0.2048, 0.4612], ["Ge", 0.5347, 0.5415, 0.4596], ["Ge", 0.7273, 0.7674, 0.4484], ["Ge", 0.1176, 0.3705, 0.4117], ["Ge", 0.3633, 0.1397, 0.4165], ["Ge", 0.1372, 0.8704, 0.4067], ["Ge", 0.3861, 0.617, 0.4079], ["Ge", 0.6335, 0.3724, 0.4205], ["Ge", 0.8736, 0.1114, 0.4069], ["Ge", 0.6019, 0.892, 0.4046], ["Ge", 0.8762, 0.6399, 0.4121], ["Ge", 0.9938, 0.2498, 0.3645], ["Ge", 0.2592, 0.0044, 0.3654], ["Ge", 0.0016, 0.7524, 0.3641], ["Ge", 0.2497, 0.4935, 0.3661], ["Ge", 0.5022, 0.2561, 0.3699], ["Ge", 0.7463, 0.9948, 0.362], ["Ge", 0.4968, 0.749, 0.3624], ["Ge", 0.7539, 0.4992, 0.3692], ["Ge", 0.125, 0.125, 0.3193], ["Ge", 0.375, 0.375, 0.3193], ["Ge", 0.125, 0.625, 0.3193], ["Ge", 0.375, 0.875, 0.3193], ["Ge", 0.625, 0.125, 0.3193], ["Ge", 0.875, 0.375, 0.3193], ["Ge", 0.625, 0.625, 0.3193], ["Ge", 0.875, 0.875, 0.3193], ["Ge", 0.0, 0.0, 0.2737], ["Ge", 0.25, 0.25, 0.2737], ["Ge", 0.0, 0.5, 0.2737], ["Ge", 0.25, 0.75, 0.2737], ["Ge", 0.5, 0.0, 0.2737], ["Ge", 0.75, 0.25, 0.2737], ["Ge", 0.5, 0.5, 0.2737], ["Ge", 0.75, 0.75, 0.2737], ["Ge", 0.125, 0.375, 0.2281], ["Ge", 0.375, 0.125, 0.2281], ["Ge", 0.125, 0.875, 0.2281], ["Ge", 0.375, 0.625, 0.2281], ["Ge", 0.625, 0.375, 0.2281], ["Ge", 0.875, 0.125, 0.2281], ["Ge", 0.625, 0.875, 0.2281], ["Ge", 0.875, 0.625, 0.2281], ["Ge", 0.0, 0.25, 0.1825], ["Ge", 0.25, 0.0, 0.1825], ["Ge", 0.0, 0.75, 0.1825], ["Ge", 0.25, 0.5, 0.1825], ["Ge", 0.5, 0.25, 0.1825], ["Ge", 0.75, 0.0, 0.1825], ["Ge", 0.5, 0.75, 0.1825], ["Ge", 0.75, 0.5, 0.1825], ["Ge", 0.125, 0.125, 0.1369], ["Ge", 0.375, 0.375, 0.1369], ["Ge", 0.125, 0.625, 0.1369], ["Ge", 0.375, 0.875, 0.1369], ["Ge", 0.625, 0.125, 0.1369], ["Ge", 0.875, 0.375, 0.1369], ["Ge", 0.625, 0.625, 0.1369], ["Ge", 0.875, 0.875, 0.1369], ["Ge", 0.0022, 0.9969, 0.0882], ["Ge", 0.2521, 0.2482, 0.0894], ["Ge", 0.0021, 0.4977, 0.0907], ["Ge", 0.2509, 0.7543, 0.0886], ["Ge", 0.4897, 0.0001, 0.0901], ["Ge", 0.7583, 0.2482, 0.0917], ["Ge", 0.4993, 0.5013, 0.0898], ["Ge", 0.7456, 0.7584, 0.0908], ["Ge", 0.129, 0.3729, 0.0441], ["Ge", 0.3615, 0.1133, 0.04], ["Ge", 0.149, 0.8975, 0.0406], ["Ge", 0.3794, 0.6279, 0.0418], ["Ge", 0.6375, 0.3782, 0.0487], ["Ge", 0.8763, 0.1273, 0.0426], ["Ge", 0.6136, 0.8803, 0.044], ["Ge", 0.8863, 0.6414, 0.0495], ["Ge", 0.0189, 0.2357, 0.9966], ["Ge", 0.2406, 0.0549, 0.9664], ["Ge", 0.0281, 0.7488, 0.0029], ["Ge", 0.2309, 0.522, 0.9985], ["Ge", 0.5211, 0.2366, 0.0089], ["Ge", 0.7147, 0.0312, 0.0015], ["Ge", 0.5218, 0.7339, 0.9931], ["Ge", 0.7499, 0.5289, 0.0067], ["O", 0.331, 0.4248, 0.5705], ["O", 0.3159, 0.4177, 0.7161], ["Hf", 0.3808, 0.8581, 0.9038], ["Ti", 0.6736, 0.9485, 0.529], ["O", 0.6063, 0.3826, 0.5595], ["O", 0.0858, 0.8355, 0.5898], ["O", 0.0508, 0.3597, 0.5814], ["O", 0.3877, 0.0265, 0.5115], ["Ti", 0.4054, 0.877, 0.5331], ["O", 0.1239, 0.6317, 0.9827], ["O", 0.7907, 0.7726, 0.7589], ["O", 0.4065, 0.5643, 0.8232], ["O", 0.261, 0.7093, 0.8971], ["O", 0.7718, 0.8703, 0.4878], ["O", 0.0201, 0.9828, 0.4991], ["O", 0.8548, 0.2242, 0.5004], ["O", 0.7723, 0.0493, 0.7238], ["O", 0.0757, 0.4985, 0.7371], ["O", 0.979, 0.7989, 0.9517], ["O", 0.0499, 0.209, 0.7171], ["Hf", 0.7906, 0.4257, 0.8258], ["O", 0.2225, 0.9235, 0.9303], ["Hf", 0.1972, 0.4503, 0.607], ["O", 0.5211, 0.2186, 0.6294], ["Hf", 0.9711, 0.0074, 0.8325], ["O", 0.6262, 0.8885, 0.7203], ["O", 0.6471, 0.5506, 0.8203], ["O", 0.3155, 0.7902, 0.4955], ["O", 0.6474, 0.0348, 0.8885], ["O", 0.6943, 0.9349, 0.6352], ["O", 0.6798, 0.7154, 0.6606], ["O", 0.4478, 0.3424, 0.9767], ["Ti", 0.924, 0.4862, 0.7445], ["Ti", 0.5137, 0.0924, 0.9109], ["O", 0.4379, 0.3449, 0.7938], ["O", 0.9267, 0.3486, 0.7836], ["O", 0.0657, 0.444, 0.6558], ["O", 0.054, 0.6052, 0.8971], ["O", 0.6482, 0.3198, 0.8252], ["O", 0.7183, 0.7454, 0.8879], ["O", 0.9503, 0.0662, 0.5793], ["O", 0.1276, 0.2227, 0.5103], ["O", 0.6079, 0.7971, 0.8037], ["O", 0.1334, 0.6029, 0.577], ["Hf", 0.3937, 0.5873, 0.6874], ["Hf", 0.43, 0.3043, 0.6726], ["O", 0.4644, 0.5307, 0.5078], ["O", 0.4638, 0.4642, 0.646], ["Hf", 0.8856, 0.1688, 0.7473], ["O", 0.9604, 0.3357, 0.9598], ["O", 0.112, 0.3846, 0.8904], ["Hf", 0.4851, 0.5015, 0.5712], ["O", 0.3501, 0.4066, 0.8755], ["O", 0.3953, 0.8671, 0.7574], ["Hf", 0.9535, 0.455, 0.9135], ["Ti", 0.4235, 0.9741, 0.8088], ["O", 0.9068, 0.029, 0.8904], ["Hf", 0.099, 0.784, 0.9053], ["O", 0.4249, 0.0159, 0.8689], ["O", 0.4321, 0.7505, 0.67], ["Hf", 0.9078, 0.4071, 0.6279], ["O", 0.1696, 0.49, 0.8223], ["Hf", 0.5556, 0.8024, 0.626], ["O", 0.2619, 0.5978, 0.6432], ["O", 0.3944, 0.8214, 0.8382], ["O", 0.8703, 0.5672, 0.7947], ["O", 0.2145, 0.8338, 0.6633], ["Hf", 0.5163, 0.4301, 0.8489], ["Hf", 0.6657, 0.2652, 0.5981], ["O", 0.5073, 0.1623, 0.7131], ["Hf", 0.9693, 0.8855, 0.5477], ["O", 0.3239, 0.6207, 0.7489], ["O", 0.0796, 0.1562, 0.8288], ["Hf", 0.4506, 0.7116, 0.7875], ["O", 0.8467, 0.2816, 0.5876], ["O", 0.6165, 0.1423, 0.975], ["Ti", 0.696, 0.6023, 0.9172], ["Hf", 0.144, 0.3546, 0.7027], ["O", 0.9771, 0.4789, 0.5047], ["Hf", 0.1667, 0.1172, 0.7612], ["O", 0.6364, 0.0941, 0.4818], ["O", 0.8865, 0.3748, 0.6985], ["O", 0.8247, 0.092, 0.8011], ["O", 0.1442, 0.6216, 0.4692], ["O", 0.4837, 0.7499, 0.9387], ["O", 0.2694, 0.4694, 0.9464], ["Hf", 0.5672, 0.2418, 0.768], ["O", 0.7626, 0.9347, 0.962], ["O", 0.8176, 0.8798, 0.8307], ["Ti", 0.7118, 0.4066, 0.7019], ["O", 0.6474, 0.635, 0.98], ["O", 0.5797, 0.5108, 0.9028], ["Hf", 0.3441, 0.9105, 0.6954], ["O", 0.9093, 0.3457, 0.8644], ["O", 0.557, 0.8904, 0.5651], ["O", 0.5548, 0.379, 0.7177], ["O", 0.6506, 0.6434, 0.4698], ["O", 0.0966, 0.1183, 0.9707], ["O", 0.5425, 0.8857, 0.4887], ["Ti", 0.2097, 0.7556, 0.6133], ["Hf", 0.755, 0.701, 0.8204], ["Ti", 0.368, 0.3161, 0.9269], ["O", 0.5668, 0.0564, 0.7898], ["O", 0.0608, 0.8636, 0.8527], ["O", 0.2549, 0.31, 0.6513], ["O", 0.4734, 0.9652, 0.6565], ["O", 0.7457, 0.1454, 0.6472], ["O", 0.7984, 0.9004, 0.5658], ["Hf", 0.6228, 0.0422, 0.6816], ["O", 0.7665, 0.5491, 0.7201], ["Hf", 0.0709, 0.329, 0.8299], ["O", 0.3051, 0.1705, 0.933], ["Ti", 0.6771, 0.723, 0.7168], ["O", 0.4494, 0.9822, 0.9471], ["Hf", 0.3021, 0.4613, 0.7804], ["Ti", 0.9898, 0.5851, 0.5509], ["Ti", 0.7947, 0.0382, 0.6056], ["O", 0.6946, 0.0982, 0.5647], ["O", 0.7201, 0.3953, 0.6433], ["O", 0.9533, 0.7215, 0.5261], ["O", 0.3043, 0.0634, 0.7982], ["Hf", 0.2221, 0.5335, 0.8844], ["O", 0.5276, 0.6616, 0.5901], ["O", 0.8135, 0.5419, 0.8768], ["O", 0.543, 0.646, 0.7341], ["Hf", 0.7741, 0.9255, 0.8992], ["O", 0.7323, 0.2778, 0.7453], ["O", 0.3325, 0.8238, 0.5833], ["O", 0.8891, 0.5501, 0.5944], ["Hf", 0.7169, 0.9458, 0.7769], ["O", 0.5002, 0.2589, 0.8971], ["O", 0.8104, 0.5159, 0.9536], ["O", 0.2567, 0.0544, 0.7123], ["O", 0.0154, 0.0281, 0.765], ["Hf", 0.9786, 0.2222, 0.5469], ["O", 0.1884, 0.3035, 0.7734]]}, "structure_after_r2scan": {"lattice_angstrom": [[11.361, 0.0, 0.0], [0.0, 11.361, 0.0], [0.0, 0.0, 31.128]], "sites_fractional": [["Ge", 0.038, 0.025, 0.4471], ["Ge", 0.1696, 0.1988, 0.4582], ["Ge", 0.0274, 0.5267, 0.4561], ["Ge", 0.2441, 0.7289, 0.4528], ["Ge", 0.4813, 0.0467, 0.4731], ["Ge", 0.7436, 0.209, 0.4619], ["Ge", 0.5348, 0.5415, 0.4616], ["Ge", 0.7338, 0.7572, 0.453], ["Ge", 0.1208, 0.3711, 0.4119], ["Ge", 0.3636, 0.1376, 0.415], ["Ge", 0.1341, 0.8695, 0.4086], ["Ge", 0.3852, 0.618, 0.4107], ["Ge", 0.6325, 0.3747, 0.4217], ["Ge", 0.8723, 0.1142, 0.4088], ["Ge", 0.6204, 0.8706, 0.4035], ["Ge", 0.879, 0.6347, 0.4126], ["Ge", 0.9944, 0.2502, 0.3649], ["Ge", 0.256, 0.0004, 0.3654], ["Ge", 0.0009, 0.7525, 0.3646], ["Ge", 0.2514, 0.4952, 0.3664], ["Ge", 0.5035, 0.2569, 0.3697], ["Ge", 0.7468, 0.9984, 0.3629], ["Ge", 0.4923, 0.7472, 0.3628], ["Ge", 0.7523, 0.4988, 0.3691], ["Ge", 0.125, 0.125, 0.3193], ["Ge", 0.375, 0.375, 0.3193], ["Ge", 0.125, 0.625, 0.3193], ["Ge", 0.375, 0.875, 0.3193], ["Ge", 0.625, 0.125, 0.3193], ["Ge", 0.875, 0.375, 0.3193], ["Ge", 0.625, 0.625, 0.3193], ["Ge", 0.875, 0.875, 0.3193], ["Ge", 0.0, 0.0, 0.2737], ["Ge", 0.25, 0.25, 0.2737], ["Ge", 0.0, 0.5, 0.2737], ["Ge", 0.25, 0.75, 0.2737], ["Ge", 0.5, 0.0, 0.2737], ["Ge", 0.75, 0.25, 0.2737], ["Ge", 0.5, 0.5, 0.2737], ["Ge", 0.75, 0.75, 0.2737], ["Ge", 0.125, 0.375, 0.2281], ["Ge", 0.375, 0.125, 0.2281], ["Ge", 0.125, 0.875, 0.2281], ["Ge", 0.375, 0.625, 0.2281], ["Ge", 0.625, 0.375, 0.2281], ["Ge", 0.875, 0.125, 0.2281], ["Ge", 0.625, 0.875, 0.2281], ["Ge", 0.875, 0.625, 0.2281], ["Ge", 0.0, 0.25, 0.1825], ["Ge", 0.25, 0.0, 0.1825], ["Ge", 0.0, 0.75, 0.1825], ["Ge", 0.25, 0.5, 0.1825], ["Ge", 0.5, 0.25, 0.1825], ["Ge", 0.75, 0.0, 0.1825], ["Ge", 0.5, 0.75, 0.1825], ["Ge", 0.75, 0.5, 0.1825], ["Ge", 0.125, 0.125, 0.1369], ["Ge", 0.375, 0.375, 0.1369], ["Ge", 0.125, 0.625, 0.1369], ["Ge", 0.375, 0.875, 0.1369], ["Ge", 0.625, 0.125, 0.1369], ["Ge", 0.875, 0.375, 0.1369], ["Ge", 0.625, 0.625, 0.1369], ["Ge", 0.875, 0.875, 0.1369], ["Ge", 0.0029, 0.9954, 0.0887], ["Ge", 0.2523, 0.2485, 0.0909], ["Ge", 0.0001, 0.4974, 0.0916], ["Ge", 0.2504, 0.7544, 0.0889], ["Ge", 0.488, 0.0007, 0.091], ["Ge", 0.757, 0.2494, 0.0923], ["Ge", 0.5007, 0.499, 0.0906], ["Ge", 0.7448, 0.7573, 0.0921], ["Ge", 0.1235, 0.3682, 0.0454], ["Ge", 0.3549, 0.1097, 0.0423], ["Ge", 0.149, 0.897, 0.0398], ["Ge", 0.3774, 0.6236, 0.0431], ["Ge", 0.6362, 0.3761, 0.0479], ["Ge", 0.8716, 0.1232, 0.0441], ["Ge", 0.6102, 0.8757, 0.0462], ["Ge", 0.8826, 0.6397, 0.0504], ["Ge", 0.0172, 0.2248, 0.9991], ["Ge", 0.2424, 0.0416, 0.9682], ["Ge", 0.0239, 0.748, 0.006], ["Ge", 0.2242, 0.52, 0.0021], ["Ge", 0.5138, 0.2305, 0.0131], ["Ge", 0.7103, 0.0233, 0.0038], ["Ge", 0.5184, 0.7312, 0.9951], ["Ge", 0.7446, 0.5312, 0.0084], ["O", 0.3247, 0.4217, 0.5729], ["O", 0.3152, 0.4131, 0.7172], ["Hf", 0.3601, 0.8499, 0.905], ["Ti", 0.6681, 0.9492, 0.529], ["O", 0.5957, 0.3769, 0.5627], ["O", 0.0794, 0.8311, 0.5886], ["O", 0.0465, 0.3486, 0.5843], ["O", 0.3851, 0.0384, 0.5198], ["Ti", 0.3986, 0.8817, 0.5353], ["O", 0.1224, 0.633, 0.9866], ["O", 0.7839, 0.7766, 0.7592], ["O", 0.3977, 0.5668, 0.8227], ["O", 0.2476, 0.7023, 0.8975], ["O", 0.7699, 0.872, 0.4897], ["O", 0.0125, 0.9883, 0.5012], ["O", 0.8523, 0.2227, 0.5015], ["O", 0.734, 0.0867, 0.7285], ["O", 0.075, 0.4928, 0.7393], ["O", 0.9702, 0.7922, 0.9547], ["O", 0.0439, 0.2065, 0.7174], ["Hf", 0.7811, 0.4071, 0.824], ["O", 0.2013, 0.9118, 0.9307], ["Hf", 0.1895, 0.4464, 0.6082], ["O", 0.5319, 0.2025, 0.638], ["Hf", 0.9538, 0.006, 0.8336], ["O", 0.6191, 0.8981, 0.7216], ["O", 0.6439, 0.5478, 0.8209], ["O", 0.3085, 0.7991, 0.4973], ["O", 0.6263, 0.014, 0.8957], ["O", 0.6782, 0.9393, 0.6369], ["O", 0.6703, 0.7219, 0.6614], ["O", 0.4347, 0.3343, 0.9811], ["Ti", 0.9221, 0.4819, 0.7463], ["Ti", 0.4974, 0.0844, 0.917], ["O", 0.4319, 0.349, 0.7955], ["O", 0.9341, 0.3416, 0.7845], ["O", 0.057, 0.4375, 0.6585], ["O", 0.0426, 0.5918, 0.9013], ["O", 0.6308, 0.3165, 0.8345], ["O", 0.7282, 0.734, 0.8877], ["O", 0.9433, 0.061, 0.5809], ["O", 0.1245, 0.223, 0.5111], ["O", 0.5979, 0.793, 0.8038], ["O", 0.1265, 0.5992, 0.5784], ["Hf", 0.3893, 0.5849, 0.6873], ["Hf", 0.4259, 0.3019, 0.6754], ["O", 0.4588, 0.5285, 0.509], ["O", 0.4626, 0.4583, 0.6477], ["Hf", 0.8768, 0.1817, 0.7484], ["O", 0.9543, 0.3175, 0.9605], ["O", 0.1073, 0.3732, 0.8928], ["Hf", 0.4776, 0.4998, 0.572], ["O", 0.3514, 0.4081, 0.8803], ["O", 0.3848, 0.8689, 0.7585], ["Hf", 0.9448, 0.4372, 0.9144], ["Ti", 0.41, 0.9736, 0.8123], ["O", 0.8887, 0.0318, 0.8908], ["Hf", 0.0827, 0.7749, 0.9069], ["O", 0.408, 0.0087, 0.8738], ["O", 0.4236, 0.7503, 0.6718], ["Hf", 0.9033, 0.401, 0.6278], ["O", 0.1668, 0.4803, 0.8253], ["Hf", 0.544, 0.8039, 0.6266], ["O", 0.2566, 0.593, 0.6441], ["O", 0.3824, 0.8183, 0.839], ["O", 0.8638, 0.5577, 0.796], ["O", 0.2035, 0.8272, 0.6636], ["Hf", 0.5102, 0.4428, 0.8499], ["Hf", 0.6646, 0.2623, 0.5999], ["O", 0.489, 0.1644, 0.719], ["Hf", 0.9599, 0.8846, 0.5479], ["O", 0.3167, 0.6192, 0.748], ["O", 0.0743, 0.1456, 0.8301], ["Hf", 0.4394, 0.7141, 0.7866], ["O", 0.8402, 0.2801, 0.5862], ["O", 0.601, 0.1269, 0.9785], ["Ti", 0.6992, 0.5916, 0.917], ["Hf", 0.1421, 0.3481, 0.7037], ["O", 0.9771, 0.477, 0.5064], ["Hf", 0.1532, 0.1122, 0.7623], ["O", 0.6321, 0.1035, 0.4846], ["O", 0.8747, 0.3565, 0.7037], ["O", 0.8135, 0.0998, 0.8026], ["O", 0.1413, 0.6248, 0.4731], ["O", 0.4738, 0.7626, 0.9421], ["O", 0.2595, 0.4657, 0.9499], ["Hf", 0.5605, 0.2456, 0.7719], ["O", 0.7598, 0.9283, 0.964], ["O", 0.7993, 0.8857, 0.8308], ["Ti", 0.7102, 0.4105, 0.7043], ["O", 0.6437, 0.6354, 0.9804], ["O", 0.5688, 0.5163, 0.9055], ["Hf", 0.333, 0.9071, 0.6961], ["O", 0.9069, 0.3327, 0.8628], ["O", 0.5525, 0.8842, 0.5641], ["O", 0.554, 0.3743, 0.7192], ["O", 0.6461, 0.6459, 0.4766], ["O", 0.0937, 0.097, 0.9805], ["O", 0.5345, 0.9017, 0.4866], ["Ti", 0.2026, 0.7527, 0.6134], ["Hf", 0.7471, 0.701, 0.8181], ["Ti", 0.3559, 0.3122, 0.9314], ["O", 0.5534, 0.057, 0.7956], ["O", 0.0336, 0.8553, 0.8554], ["O", 0.2519, 0.3061, 0.6527], ["O", 0.4591, 0.9672, 0.6581], ["O", 0.7516, 0.1429, 0.6478], ["O", 0.7897, 0.8951, 0.568], ["Hf", 0.6064, 0.0582, 0.6795], ["O", 0.7722, 0.5507, 0.7185], ["Hf", 0.0697, 0.3187, 0.8319], ["O", 0.2781, 0.1766, 0.9381], ["Ti", 0.6667, 0.7359, 0.7175], ["O", 0.3993, 0.9869, 0.9541], ["Hf", 0.2942, 0.4615, 0.7807], ["Ti", 0.9833, 0.5858, 0.5513], ["Ti", 0.7881, 0.0317, 0.6069], ["O", 0.687, 0.0945, 0.5664], ["O", 0.7204, 0.3901, 0.6449], ["O", 0.9411, 0.7203, 0.5264], ["O", 0.2898, 0.0598, 0.8009], ["Hf", 0.2122, 0.5249, 0.8877], ["O", 0.5171, 0.6581, 0.5935], ["O", 0.8018, 0.5135, 0.8794], ["O", 0.5385, 0.6472, 0.7348], ["Hf", 0.7653, 0.918, 0.9011], ["O", 0.7277, 0.3131, 0.7608], ["O", 0.3303, 0.8255, 0.5857], ["O", 0.8855, 0.5441, 0.5951], ["Hf", 0.7009, 0.9572, 0.7782], ["O", 0.4872, 0.2395, 0.9051], ["O", 0.8095, 0.5103, 0.9566], ["O", 0.2422, 0.047, 0.7142], ["O", 0.9954, 0.032, 0.7651], ["Hf", 0.9748, 0.2149, 0.5474], ["O", 0.1853, 0.2965, 0.7738]]}, "definitions": "The barrier for holes is the channel's valence edge less the insulator's, and that for electrons is the insulator's conduction edge less the channel's. By our own rule, the glass's valence edge passes over one filled level for every 20 anions, which in oxides usually puts it 0.2 to 0.7 eV under the highest, and with nitrogen can put it further. Its conduction edge passes over up to as many empty levels that are spread over fewer than ten atoms.", "run_times": ["r²SCAN and HSE06 on the channel's crystal in our DFT code (8 atoms): 44 s on 16 vCPUs (Intel Xeon).", "melt, quench and vibrations of the glass with PET-MAD, 6 runs (99 atoms): 1,071 to 1,687 s each on 4 vCPUs (AMD EPYC, Intel Xeon).", "r²SCAN relaxation of the glass in our DFT code, 6 runs (99 atoms): 210 to 593 s each on 16 vCPUs (AMD EPYC).", "levels of the glass in our DFT code, once with HSE06 and twice with dielectric-dependent PBE0, 6 runs (99 atoms): 359 to 707 s each on 16 vCPUs (AMD EPYC, Intel Xeon).", "melt and quench of the insulator on the channel with PET-MAD, 10 runs (224 atoms): 594 to 1,054 s each on 16 vCPUs (AMD EPYC, Intel Xeon).", "r²SCAN relaxation of the stack in our DFT code, 10 runs (224 atoms): 370 to 899 s each on 16 vCPUs (AMD EPYC, Intel Xeon)."]}